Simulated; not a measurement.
{"formula": "CsPbI2F", "space_group": "P4/mmm", "property": "refractive index and optical absorption", "method": {"name": "r²SCAN with spin–orbit coupling, by independent particles, with the shift that would give HSE06's gap without the coupling, and without excitons, local fields or phonons", "program": "dft", "known_error": "In our tests it missed 15 measured gaps of compounds of Tl, Pb or Bi by 0.4 eV on average, mostly too low, and eight refractive indices were 4% too high."}, "notes": ["Each transition is smeared by 0.1 eV, which limits how well an onset is placed.", "In our tests on five halides of Tl or Pb, HSE06's gap with the coupling was 0.4 to 1.0 eV narrower than the measured one.", "The remaining notes are on the crystal's structure and ground state.", "Without spin–orbit coupling, the gap in r²SCAN+rVV10 of a compound of Pb, Bi or Po can be far wider than the real one, as it is in PbTe and Bi₂Te₃.", "With spin–orbit coupling a gap in r²SCAN+rVV10 is usually too narrow, so it needn't be nearer the real one than the gap without."], "caution": "Some of these results are doubtful; see the notes after them.", "structure": {"cell": {"a": 6.443, "c": 4.7}, "sites": [["Cs", "1a", 0, 0, 0], ["Pb", "1d", 0.5, 0.5, 0.5], ["I", "2e", 0, 0.5, 0.5], ["F", "1c", 0.5, 0.5, 0]], "relaxed_in": "r²SCAN+rVV10", "starting_structure": "a calculated one from the Alexandria database"}, "values": {"refractive_index_at_long_wavelengths": 2.26, "electronic_permittivity": 5.11, "refractive_index_at_589_nm": 2.54, "refractive_index_at_589_nm_by_polarisation": {"across c": 2.81, "along c": 1.9}, "birefringence_at_long_wavelengths": 0.593, "birefringence_at_589_nm": 0.903, "abbe_number": null, "onset_of_direct_absorption_at_1_per_μm_eV": 1.23, "onset_above_band_gap_eV": 0.07, "onset_of_direct_absorption_at_10_per_μm_eV": 2.4, "direct_absorption_at_589_nm_per_μm": 5.9, "efficiency_of_an_ideal_solar_cell_0.5_μm_thick_by_direct_absorption_percent": 30.0}, "ground_state": {"method": "r²SCAN+rVV10", "program": "dft", "energy_above_hull_meV_per_atom": 82, "magnetic_order": "none"}, "notes_on_the_results": {"notes": ["Every transition is moved up by 0.29 eV, which without the coupling would make the least direct gap 2.20 eV, as in HSE06. The coupling narrows r²SCAN's least direct gap by 1.04 eV, to 0.87 eV, which the shift makes 1.16 eV. It narrows r²SCAN's band gap by 1.04 eV, and the same change turns the 2.20 eV in HSE06 into 1.16 eV.", "Some polarisation reaches 1 per μm at 1.20 eV, and at 2.35 eV all of them do, a spread of 1.14 eV. By axis, it is first reached at 1.20 eV across c and 2.35 eV along c.", "Up to 8 eV, the mean ε₂, smoothed by 0.1 eV, has peaks of 5.2 at 3.5 eV and 5.1 at 7.6 eV.", "Light of 589 nm lies above the direct gap, so the index there is the real part of a complex one, which we haven't tested and which can change fast with the wavelength. The mean index rises by 0.1547 from 656 to 486 nm, for an Abbe number of 9.9, which doesn't count, since the crystal absorbs at or near those wavelengths.", "Sunlight (AM1.5G) offers 42.0 mA/cm² above the band gap of 1.16 eV, of which a film 500 nm thick on a mirror, with no reflection at its front, absorbs 37.7. With only the radiative loss of a perfect absorber with that gap, a film's efficiency would be 30.0%.", "Without the coupling, by the same functional and shift, absorption would reach 1 per μm at 2.22 eV, which is 0.02 eV above its band gap of 2.20 eV; the spread between polarisations would be 1.14 eV; the index at 589 nm would be 2.41; a film's efficiency would be 17.6%."]}, "run_times": {"this_property": ["r²SCAN single point, 2 runs (5 atoms): 4 s (48 k-points) and 10 s (180 k-points) on 4 vCPUs (Intel Xeon).", "r²SCAN single point with band energies, 2 runs (5 atoms, 48 k-points): 6 s (bands at 11 k-points) and 16 s (bands at 61 k-points) on 4 vCPUs (Intel Xeon).", "HSE06 single point with band energies (5 atoms, 54 k-points, bands at 2 k-points): 8 s on 16 vCPUs (Intel Xeon).", "r²SCAN+SOC single point with band energies (5 atoms, 48 k-points, with a search for the band edges over many further k-points): 8 s on 16 vCPUs (Intel Xeon).", "r²SCAN+SOC single point with independent-particle optics (5 atoms, 250 k-points, 16,000-point k-mesh for the optics, 132 bands): 11 min on 16 vCPUs (Intel Xeon).", "r²SCAN single point with independent-particle optics (5 atoms, 250 k-points, 16,000-point k-mesh for the optics, 66 bands): 70 s on 16 vCPUs (Intel Xeon).", "r²SCAN single point with independent-particle optics (5 atoms, 90 k-points, 45-point k-mesh for the optics, 66 bands, k·p interpolation between the k-points): 32 s on 4 vCPUs (Intel Xeon).", "Together these used 3.4 vCPU-hours."]}}